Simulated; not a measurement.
{"formula": "Cu2CdSnTe2S2", "space_group": "Fmm2", "property": "surface energy and work function", "of": {"face": "(1 1 1)", "terminations": ["half a plane of Cd, with S at 0.76 Å beneath it as cut", "half a plane of Cd, with Te at 0.44 Å beneath it as cut"]}, "method": {"name": "r²SCAN+rVV10 on a slab", "program": "dft", "known_error": "In our r²SCAN tests, work functions were 0.2 eV too low on average and up to 0.7 (37 faces of 16 crystals), and five elements' mean surface energies within 21% of measurement; compounds' are untested."}, "notes": ["The surface stress is rough: in our test on one face of a metal, it went from 0.8 to 1.9 N/m with the mesh and the thickness.", "The cut leaves half of one plane on each side, and a face that ends in a whole plane can have very different values.", "The cut breaks 2.6 Cd–S (2.58 Å), 2.6 Cd–Te (2.80 Å), 2.6 Cu–S (2.32 Å) and 2.6 Cu–Te (2.57 Å) bonds per nm², for the two new faces together.", "The slab's two sides differ, so its energy and stress are their means, and any pair of numbers is in the order of the terminations.", "The slab is bare and stoichiometric. A learned potential (PET-OMat) chose its cut and starting positions, from which r²SCAN+rVV10 relaxed it, with its middle held. A reconstruction may have been missed, and no other thickness was tried.", "The values leave out spin–orbit coupling.", "The remaining notes are on the crystal's structure and ground state.", "r²SCAN+rVV10 puts Cu's and Ag's filled d levels too high, so such a compound's gap is typically 0.6 to 1.1 eV too narrow, and can close."], "caution": "Some of these results are doubtful; see the notes after them.", "values": {"mean_surface_energy_J_per_m2": 0.5, "work_function_eV": null, "mean_tensile_surface_stress_averaged_over_directions_N_per_m": 0.6, "outer_atoms_move_out_from_slab_middle_A": [{"Cd": -1.66}, {"Cd": -0.31}]}, "structure": {"cell": {"a": 8.31, "b": 8.333, "c": 11.581}, "sites": [["Cu", "8b", 0.25, 0.25, 0], ["Cd", "4a", 0, 0, 0.2059], ["Sn", "4a", 0, 0, 0.7189], ["Te", "8c", 0, 0.247, 0.3694], ["S", "8d", 0.2372, 0, 0.5879]], "relaxed_in": "r²SCAN+rVV10", "starting_structure": "a calculated one from the Open Quantum Materials Database", "slab": {"atoms": 48, "thickness_A": 15.7, "surface_cell": {"a": 7.13, "b": 10.95, "gamma": 78.1}}}, "ground_state": {"method": "r²SCAN+rVV10", "program": "dft", "energy_above_hull_meV_per_atom": 58, "magnetic_order": "none"}, "notes_on_the_results": {"notes": ["The crystal has next to no gap, but the slab has one of 0.56 eV, and its Fermi level is taken at the middle of that. So its levels are unreliable, and aren't given as values.", "Relaxing moves Cd atoms by up to 2.2 Å, so the values are of a face that has rearranged, and may no longer end as it was cut.", "Another cut of this face gives 0.57 J/m², as the mean of its two sides."]}, "run_times": {"this_property": ["The learned potential PET-OMat, first guess at the structure, which DFT may not use (8 atoms): 9 s on 4 vCPUs (AMD EPYC).", "The learned potential PET-OMat, screening and relaxations of candidate slabs, 3 runs (at most 112 atoms): from 42 s (1 face) to 5.8 min (13 faces) on 16 vCPUs (AMD EPYC), summing to 8.3 min.", "r²SCAN+rVV10 relaxation in a fixed cell, 4 runs (cell with vacuum): from 55 s (24 atoms, 36 k-points, 5 steps) to 8.2 min (48 atoms, 24 k-points, 16 steps) on 16 vCPUs (AMD EPYC), summing to 15 min.", "r²SCAN+rVV10 single point, 7 runs: from 23 s (8 atoms, 1,024 k-points) to 2.9 min (48 atoms, 40 k-points, cell with vacuum) on 16 vCPUs (AMD EPYC), summing to 11 min.", "r²SCAN+rVV10 single point with band energies, 2 runs (cell with vacuum): 1.8 min (24 atoms, 100 k-points, bands at 38 k-points) and 3.7 min (48 atoms, 40 k-points, bands at 17 k-points) on 16 vCPUs (AMD EPYC).", "Together these used 11 vCPU-hours.", "These runs were for 4 cuts of its faces together."]}}